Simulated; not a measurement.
{"formula": "SrNi2(PO4)2·2H2O", "space_group": "C2/m", "property": "magnetic ordering temperature, exchange couplings and magnons", "method": {"name": "r²SCAN+U (U = 2.4 eV on Ni) fit to collinear orders' energies, with a classical Monte Carlo", "program": "The DFT code and UppASD 6.0.2", "known_error": "On oxides and fluorides with a U it was mostly too low, and came within a quarter of the measured ordering temperature for 7 of 9 in our first test but only 1 of 11 in a second, where it gave 0.1 to 2 times the measured one, and it was far too high for a ferromagnetic iodide."}, "notes": ["The couplings are from the energies of collinear orders, with the relaxed crystal held. 15 runs were made, in cells of up to 38 atoms. The k-meshes have 30 to 63 points.", "The magnons are from linear spin-wave theory without anisotropy.", "The Curie–Weiss temperature is much rougher than an ordering temperature, and can have the wrong sign where couplings compete.", "A coupling's neighbours are the number of such pairs that an atom of its first site has, on average.", "With the same couplings, quantum spins S would have mean-field and Curie–Weiss temperatures (S + 1)/S times as large as these classical ones.", "With a U the couplings and magnons may still be too strong. Classical spins order too low, which can hide that in the temperature.", "The remaining notes are on the crystal's structure and ground state.", "In our tests on oxides of divalent Mn or Ni, the gap in r²SCAN with a U was mostly too narrow, by up to 1.8 eV.", "r²SCAN+U can choose the wrong magnetic order, or give one to a crystal that really has none."], "structure": {"cell": {"a": 8.923, "b": 6.009, "c": 7.401, "beta": 114.22}, "sites": [["Sr", "2a", 0, 0, 0], ["Ni", "4f", 0.25, 0.25, 0.5], ["H", "4i", 0.0753, 0, 0.6351], ["H", "4i", 0.2544, 0, 0.7907], ["P", "4i", 0.4127, 0, 0.2227], ["O", "4i", 0.1852, 0, 0.6393], ["O", "4i", 0.2969, 0, 0.0036], ["O", "4i", 0.2978, 0, 0.3367], ["O", "8j", 0.0203, 0.2879, 0.2747]], "relaxed_in": "r²SCAN+U (U = 2.4 eV on Ni)", "starting_structure": "a measured one from the Crystallography Open Database"}, "values": {"neel_temperature_K": 9.5, "mean_field_temperature_K": 19, "curie_weiss_temperature_K": 8.9, "model_keeps_the_order": true, "magnon_bandwidth_meV": 8.6, "fastest_magnon_speed_km_per_s": 1.1, "slowest_magnon_speed_km_per_s": 0.34, "mean_spins_with_what_they_induce_μB": {"Ni": 2.0}, "chief_couplings": [{"pair": "Ni–Ni", "distance_Å": 3.0, "neighbours": 2, "spins": "parallel", "J_meV": 1.83}, {"pair": "Ni–Ni", "distance_Å": 4.46, "neighbours": 2, "spins": "opposed", "J_meV": 0.02}, {"pair": "Ni–Ni", "distance_Å": 5.38, "neighbours": 2, "spins": "opposed", "J_meV": -0.6}, {"pair": "Ni–Ni", "distance_Å": 6.01, "neighbours": 2, "spins": "parallel", "J_meV": -0.05}, {"pair": "Ni–Ni", "distance_Å": 6.9, "neighbours": 2, "spins": "opposed", "J_meV": -0.05}]}, "ground_state": {"method": "r²SCAN+U", "program": "dft", "energy_above_hull_meV_per_atom": 0, "magnetic_order": "antiferromagnetic"}, "notes_on_the_results": {"notes": ["They are fitted to E = −Σ J e·e over pairs of unit vectors, so a positive J favours parallel spins. There are 7 couplings, out to 7.4 Å, which take in those of longer bonds. Of the couplings, 2 are too small to tell from none, and taken as none. The fit misses the energies by 0.02 meV per spin, where those energies span 5.0 meV per spin.", "All of one atom's couplings add up to: Ni +4.81 meV. In such a sum each counts as positive where it favours this order. In the model, parallel spins lie 1.3 meV per spin above this order, with the structure held.", "In the model this order is stable against every small turn, so no spiral, canting or other order lies lower."]}, "run_times": {"this_property": ["r²SCAN+U single point, 14 runs (spin-polarised): from 10 s to 19 s (both of those: 38 atoms, 30 k-points) on 16 vCPUs (AMD EPYC), summing to 3.0 min.", "r²SCAN+U single point (19 atoms, 63 k-points, spin-polarised): 16 s on 4 vCPUs (AMD EPYC).", "UppASD, classical Heisenberg Monte Carlo temperature scan with the model's ground state and spin waves (4 spins and 20 couplings per cell, supercells of some thousands of spins): 23 s on 16 vCPUs (AMD EPYC).", "Together these used 55 vCPU-minutes."]}}